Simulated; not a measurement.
{"material": "Ti₂Ga on 4H-SiC(0001)", "family": "contacts to silicon carbide", "design": {"semiconductor": "4H-SiC", "face": "(0001)", "contact": "Ti2Ga"}, "name": "Ti₂Ga on 4H-SiC(0001)", "semiconductor": "4H-SiC", "semiconductor_face": "(0001)", "contact": "Ti2Ga", "contact_structure": "relaxed from COD 1522382", "contact_space_group": "P6_3/mmc", "spin": "none, so any magnetic order is left out", "terminating_element": null, "segregated_element": null, "method": "Periodic cells of alternating semiconductor and contact, each with two interfaces and its own orientation of the contact, which takes the strain. The learned potential PET-MAD chose each cell's endings and arrangement. Our DFT code then relaxed all but the semiconductor's middle in r²SCAN (PAW, 480 eV). A barrier joins r²SCAN's Fermi level to the bulk's HSE06 band edges through the electrostatic potential in that middle, with spin–orbit coupling in the valence edge. It is the named face's, and the interface energy is the mean of that face's and the opposite one's. The interface energy is against the bulk semiconductor and the strained contact, whose strain energy is the learned potential's, at the chemical potentials given, which are in the middle of any range that is left free, and against the pure element for any added atoms. That with no reservoir has each cell at the potentials that favour it least, of those that the two crystals allow. A relaxation has settled once its forces are under 0.12 eV/Å and the next step promises under 0.03 eV, or once they are under 0.35 eV/Å and two steps have gained under 0.03 eV.", "check_against_measurements": {"summary": "This method failed its comparison with measurements on such contacts. Against 8 published barriers of cleanly laid or reacted contacts on bare 6H-SiC, it was 0.39 eV off (root mean square), and 0.18 eV too high on average. Seven more, on oxygen-covered 3C-SiC, were 0.71 eV too low. Over all 15, the difference between two contacts was 0.51 eV off, which is worse than the 0.41 eV of predicting none, and had the right sign in only 12 of 23 pairs that differ by 0.2 eV or more. Most compounds, and interface energies, are unchecked. The calculated gaps are 0.11 to 0.14 eV under the measured ones in Hara's thesis (Kyoto University). So these values are this method's, and aren't known to be a real contact's.", "properties": {}}, "notes": ["on this polar face the barrier is rough, as the potential's slope in the semiconductor's middle is followed in a straight line to the face", "every interface is clean and at 0 K; the search lets the outer 3 to 4 Å of each crystal mix, which for a reactive metal can take up most or all of the contact, as that may be only 11 Å thick", "the search is short and can miss the lowest arrangement, and the barriers have no image lowering or band bending", "the k-mesh is shifted to leave out the zone's centre, so states at a band's very edge aren't sampled; a negative barrier means that the Fermi level lies in the band, and its size is rough", "VASP supplied the band edges' small steps from the k-mesh to the true extrema, and the spin–orbit shift", "the search could add or remove outer atoms, so the element that meets the contact needn't be the one that usually ends this face"], "caution": "Some of these results are doubtful; see the notes after them.", "electron_barrier_eV": 1.0, "hole_barrier_eV": 2.13, "hse06_band_gap_eV": 3.14, "interface_energy_J_per_m2": 1.4, "interface_energy_with_no_reservoir_J_per_m2": 1.7, "values_are": "means over the cells", "cells_without_a_result": 0, "barrier_standard_error_eV": 0.16, "barrier_standard_error_is": "from the 0.27 eV by which such a contact's cells usually scatter", "chemical_potentials_against_the_elements_eV": {"Si": -0.36, "C": -0.36, "Ti": -0.35, "Ga": -0.69}, "cells": [{"contact_face": "(10-10)", "contact_strains_percent": [2.5, -2.4], "area_angstrom2": 49.2, "formula": "C52Ga13Si48Ti31", "electron_barrier_eV": 1.22, "hole_barrier_eV": 1.91, "interface_energy_J_per_m2": 1.24, "rough_electron_barrier_at_the_opposite_face_eV": 0.63, "k_mesh": [6, 4, 1], "largest_force_eV_per_angstrom": 0.121, "relaxation_settled": true, "thickest_mixed_layer_angstrom": 0.4, "contact_atoms": 44, "contact_atoms_over_3.6_angstrom_from_the_semiconductors": 28, "structure_from_the_learned_potential": {"lattice_angstrom": [[0.0, 5.327, 0.0], [-9.227, 0.0, 0.0], [-0.704, -2.462, 34.917]], "species": ["Ti", "Ti", "Ga", "Ga", "Ti", "Ga", "Ga", "Ti", "Ti", "Ti", "Ti", "Ti", "Ti", "C", "C", "C", "C", "C", "C", "Si", "Si", "Si", "Si", "Si", "Si", "C", "C", "C", "C", "C", "C", "Si", "Si", "Si", "Si", "Si", "Si", "C", "C", "C", "C", "C", "C", "Si", "Si", "Si", "Si", "Si", "Si", "C", "C", "C", "C", "C", "C", "Si", "Si", "Si", "Si", "Si", "Si", "C", "C", "C", "C", "C", "C", "Si", "Si", "Si", "Si", "Si", "Si", "C", "C", "C", "C", "C", "C", "Si", "Si", "Si", "Si", "Si", "Si", "C", "C", "C", "C", "C", "C", "Si", "Si", "Si", "Si", "Si", "Si", "C", "C", "C", "C", "C", "C", "Si", "Si", "Si", "Si", "Si", "Si", "C", "Ti", "C", "C", "Ti", "Ga", "Ti", "C", "Ti", "Ti", "Ti", "Ga", "Ga", "Ti", "Ti", "Ga", "Ga", "Ti", "Ti", "Ti", "Ti", "Ti", "Ti", "Ti", "Ti", "Ga", "Ga", "Ga", "Ga", "Ti", "Ti", "Ti", "Ti", "Ti", "Ti"], "cartesian_positions_angstrom": [[-2.326, 2.322, -14.592], [-6.896, 2.328, -14.606], [-2.787, 5.04, -14.317], [-6.441, 5.044, -14.32], [-0.003, 4.755, -14.028], [-4.613, 3.146, -13.776], [0.006, 2.054, -13.736], [-4.613, 0.942, -12.218], [-7.696, 0.83, -11.964], [-1.527, 0.832, -11.966], [-2.947, 3.572, -11.893], [-6.281, 3.571, -11.895], [-9.227, 3.565, -11.726], [-4.614, 2.656, -10.457], [-3.085, 0.002, -10.437], [-6.144, 5.329, -10.437], [-1.547, 2.654, -10.384], [-7.682, 2.654, -10.383], [-9.228, 0.011, -10.36], [-4.614, 4.442, -9.79], [-3.102, 1.76, -9.769], [-6.125, 1.76, -9.769], [-9.227, 1.769, -9.715], [-1.554, 4.456, -9.713], [-7.674, 4.455, -9.713], [-4.614, 4.432, -7.9], [-3.081, 1.77, -7.886], [-6.148, 1.77, -7.886], [-9.228, 1.78, -7.853], [-1.544, 4.441, -7.856], [-7.685, 4.44, -7.856], [-4.614, 0.879, -7.244], [-6.143, 3.544, -7.24], [-3.085, 3.544, -7.24], [-7.684, 0.892, -7.228], [-1.545, 0.892, -7.227], [-9.228, 3.554, -7.222], [-9.227, 3.554, -5.347], [-1.54, 0.889, -5.349], [-6.149, 3.549, -5.356], [-7.688, 0.889, -5.35], [-3.078, 3.549, -5.356], [-4.614, 0.883, -5.358], [-7.687, 4.439, -4.718], [-9.227, 1.776, -4.717], [-4.614, 4.437, -4.719], [-6.149, 1.774, -4.719], [-1.541, 4.439, -4.718], [-3.079, 1.774, -4.719], [-7.69, 4.44, -2.836], [-9.227, 1.776, -2.836], [-4.614, 4.44, -2.836], [-6.152, 1.776, -2.836], [-1.538, 4.44, -2.836], [-3.076, 1.776, -2.836], [-6.152, 5.327, -2.205], [-7.69, 2.664, -2.205], [-3.076, 5.327, -2.205], [-4.614, 2.664, -2.205], [0.0, 0.0, -2.205], [-1.538, 2.664, -2.205], [-6.152, 5.327, -0.312], [-7.69, 2.664, -0.312], [-3.076, 5.327, -0.312], [-4.614, 2.664, -0.312], [0.0, 0.0, -0.312], [-1.538, 2.664, -0.312], [-7.69, 4.44, 0.312], [-9.227, 1.776, 0.312], [-4.614, 4.44, 0.312], [-6.152, 1.776, 0.312], [-1.538, 4.44, 0.312], [-3.076, 1.776, 0.312], [-7.69, 4.44, 2.199], [-9.227, 1.776, 2.199], [-4.614, 4.44, 2.199], [-6.152, 1.776, 2.199], [-1.538, 4.44, 2.199], [-3.076, 1.776, 2.199], [-9.227, 3.552, 2.83], [-1.538, 0.888, 2.83], [-6.152, 3.552, 2.83], [-7.69, 0.888, 2.83], [-3.076, 3.552, 2.83], [-4.614, 0.888, 2.83], [-9.226, 3.567, 4.708], [-1.541, 0.898, 4.701], [-6.166, 3.55, 4.763], [-7.662, 0.878, 4.729], [-3.105, 3.548, 4.733], [-4.592, 0.888, 4.754], [-7.702, 4.444, 5.394], [-9.212, 1.779, 5.264], [-4.641, 4.445, 5.396], [-6.123, 1.765, 5.378], [-1.561, 4.443, 5.278], [-3.054, 1.784, 5.386], [-9.198, 1.788, 7.092], [-1.596, 4.456, 7.117], [-4.679, 4.451, 7.312], [-6.082, 1.756, 7.28], [-7.758, 4.454, 7.347], [-3.003, 1.817, 7.341], [-6.198, 5.366, 8.063], [-3.09, 5.314, 7.834], [-0.184, 0.097, 7.782], [-7.661, 2.573, 7.791], [-1.372, 2.761, 7.826], [-4.576, 2.685, 7.986], [-0.505, 0.214, 9.634], [-8.127, 4.207, 9.59], [-0.845, 2.92, 9.647], [-4.339, 2.734, 9.826], [-2.251, 1.555, 10.025], [-3.242, 4.48, 10.159], [-8.426, 1.612, 10.212], [-6.591, 0.154, 10.022], [-5.199, 1.292, 11.068], [-0.862, 4.274, 11.234], [-5.551, 3.903, 11.096], [-3.096, 2.685, 12.474], [-7.607, 2.725, 12.431], [-7.648, 0.058, 12.435], [-3.016, 0.051, 12.608], [-5.373, -0.034, 13.688], [-0.663, -0.206, 13.824], [-5.331, 2.618, 13.762], [-0.729, 2.415, 13.623], [-7.633, 3.921, 15.037], [-2.985, 3.898, 15.075], [-7.622, 1.266, 15.097], [-3.026, 1.286, 15.154], [-5.317, -0.078, 16.269], [-0.705, -0.06, 16.339], [-5.323, 2.624, 16.355], [-0.692, 2.585, 16.285], [-7.59, -0.089, 17.65], [-3.044, -0.091, 17.67], [-7.627, 2.594, 17.809], [-3.004, 2.593, 17.816], [-0.7, 3.918, 18.74], [-5.319, 3.987, 18.952], [-0.705, 1.088, 18.781], [-5.321, 1.262, 18.659]]}, "structure_relaxed_in_r2scan": {"lattice_angstrom": [[0.0, 5.327, 0.0], [-9.227, 0.0, 0.0], [-0.674, -2.414, 34.86]], "species": ["Ti", "Ti", "Ga", "Ga", "Ti", "Ga", "Ga", "Ti", "Ti", "Ti", "Ti", "Ti", "Ti", "C", "C", "C", "C", "C", "C", "Si", "Si", "Si", "Si", "Si", "Si", "C", "C", "C", "C", "C", "C", "Si", "Si", "Si", "Si", "Si", "Si", "C", "C", "C", "C", "C", "C", "Si", "Si", "Si", "Si", "Si", "Si", "C", "C", "C", "C", "C", "C", "Si", "Si", "Si", "Si", "Si", "Si", "C", "C", "C", "C", "C", "C", "Si", "Si", "Si", "Si", "Si", "Si", "C", "C", "C", "C", "C", "C", "Si", "Si", "Si", "Si", "Si", "Si", "C", "C", "C", "C", "C", "C", "Si", "Si", "Si", "Si", "Si", "Si", "C", "C", "C", "C", "C", "C", "Si", "Si", "Si", "Si", "Si", "Si", "C", "Ti", "C", "C", "Ti", "Ga", "Ti", "C", "Ti", "Ti", "Ti", "Ga", "Ga", "Ti", "Ti", "Ga", "Ga", "Ti", "Ti", "Ti", "Ti", "Ti", "Ti", "Ti", "Ti", "Ga", "Ga", "Ga", "Ga", "Ti", "Ti", "Ti", "Ti", "Ti", "Ti"], "cartesian_positions_angstrom": [[-2.326, 2.29, -14.569], [-6.898, 2.291, -14.593], [-2.796, 5.004, -14.28], [-6.428, 5.005, -14.279], [0.001, 4.786, -13.993], [-4.616, 3.02, -13.723], [0.006, 2.078, -13.705], [-4.613, 0.913, -12.095], [-7.707, 0.829, -11.91], [-1.517, 0.83, -11.91], [-2.982, 3.572, -11.85], [-6.247, 3.572, -11.85], [-9.228, 3.57, -11.693], [-4.613, 2.657, -10.428], [-3.086, 0.01, -10.425], [-6.14, 5.337, -10.425], [-1.545, 2.655, -10.363], [-7.682, 2.654, -10.363], [-9.227, 0.016, -10.342], [-4.613, 4.447, -9.794], [-3.092, 1.768, -9.77], [-6.134, 1.768, -9.771], [-9.227, 1.769, -9.724], [-1.551, 4.456, -9.737], [-7.676, 4.456, -9.737], [-4.614, 4.436, -7.897], [-3.08, 1.772, -7.879], [-6.146, 1.772, -7.879], [-9.227, 1.783, -7.852], [-1.544, 4.444, -7.864], [-7.682, 4.444, -7.864], [-4.613, 0.883, -7.248], [-6.145, 3.547, -7.248], [-3.082, 3.548, -7.248], [-7.684, 0.894, -7.237], [-1.543, 0.894, -7.237], [-9.227, 3.557, -7.237], [-9.227, 3.556, -5.347], [-1.54, 0.89, -5.347], [-6.15, 3.55, -5.353], [-7.688, 0.89, -5.347], [-3.078, 3.551, -5.353], [-4.613, 0.884, -5.353], [-7.688, 4.441, -4.722], [-9.228, 1.778, -4.721], [-4.614, 4.438, -4.722], [-6.149, 1.775, -4.722], [-1.54, 4.441, -4.722], [-3.078, 1.776, -4.722], [-7.69, 4.44, -2.836], [-9.227, 1.776, -2.836], [-4.614, 4.44, -2.836], [-6.152, 1.776, -2.836], [-1.538, 4.44, -2.836], [-3.076, 1.776, -2.836], [-6.152, 5.327, -2.205], [-7.69, 2.664, -2.205], [-3.076, 5.327, -2.205], [-4.614, 2.664, -2.205], [0.0, 0.0, -2.205], [-1.538, 2.664, -2.205], [-6.152, 5.327, -0.312], [-7.69, 2.664, -0.312], [-3.076, 5.327, -0.312], [-4.614, 2.664, -0.312], [0.0, 0.0, -0.312], [-1.538, 2.664, -0.312], [-7.69, 4.44, 0.312], [-9.227, 1.776, 0.312], [-4.614, 4.44, 0.312], [-6.152, 1.776, 0.312], [-1.538, 4.44, 0.312], [-3.076, 1.776, 0.312], [-7.69, 4.44, 2.199], [-9.227, 1.776, 2.199], [-4.614, 4.44, 2.199], [-6.152, 1.776, 2.199], [-1.538, 4.44, 2.199], [-3.076, 1.776, 2.199], [-9.227, 3.552, 2.83], [-1.538, 0.888, 2.83], [-6.152, 3.552, 2.83], [-7.69, 0.888, 2.83], [-3.076, 3.552, 2.83], [-4.614, 0.888, 2.83], [-9.23, 3.564, 4.706], [-1.542, 0.894, 4.694], [-6.169, 3.55, 4.755], [-7.669, 0.879, 4.723], [-3.105, 3.551, 4.724], [-4.6, 0.887, 4.74], [-7.706, 4.443, 5.395], [-9.219, 1.777, 5.27], [-4.642, 4.447, 5.394], [-6.131, 1.766, 5.378], [-1.562, 4.442, 5.289], [-3.058, 1.783, 5.374], [-9.213, 1.795, 7.094], [-1.598, 4.46, 7.126], [-4.677, 4.455, 7.304], [-6.098, 1.76, 7.272], [-7.759, 4.454, 7.346], [-3.02, 1.812, 7.304], [-6.186, 5.371, 8.053], [-3.093, 5.322, 7.859], [-0.186, 0.105, 7.786], [-7.671, 2.569, 7.823], [-1.401, 2.757, 7.825], [-4.581, 2.682, 7.964], [-0.503, 0.226, 9.63], [-8.112, 4.244, 9.6], [-0.836, 2.915, 9.649], [-4.322, 2.715, 9.798], [-2.202, 1.504, 10.11], [-3.24, 4.428, 10.19], [-8.412, 1.626, 10.276], [-6.54, 0.157, 10.006], [-5.11, 1.267, 11.059], [-0.826, 4.212, 11.251], [-5.581, 3.86, 11.049], [-3.05, 2.673, 12.489], [-7.574, 2.727, 12.453], [-7.581, 0.079, 12.392], [-2.95, 0.044, 12.602], [-5.326, -0.044, 13.677], [-0.593, -0.278, 13.811], [-5.307, 2.606, 13.754], [-0.684, 2.324, 13.586], [-7.59, 3.898, 15.034], [-2.946, 3.839, 15.082], [-7.585, 1.253, 15.035], [-3.01, 1.331, 15.119], [-5.28, -0.091, 16.26], [-0.686, -0.044, 16.332], [-5.305, 2.598, 16.346], [-0.649, 2.592, 16.257], [-7.566, -0.09, 17.614], [-3.014, -0.09, 17.648], [-7.608, 2.584, 17.832], [-2.962, 2.587, 17.826], [-0.674, 3.968, 18.722], [-5.291, 3.993, 18.883], [-0.675, 1.078, 18.761], [-5.286, 1.228, 18.681]]}}, {"contact_face": "(0001)", "contact_strains_percent": [4.4, 4.4], "area_angstrom2": 57.4, "formula": "C58Ga13Si60Ti32", "electron_barrier_eV": 0.95, "hole_barrier_eV": 2.19, "interface_energy_J_per_m2": 1.33, "rough_electron_barrier_at_the_opposite_face_eV": 1.17, "k_mesh": [4, 4, 1], "largest_force_eV_per_angstrom": 0.06, "relaxation_settled": true, "thickest_mixed_layer_angstrom": 1.6, "contact_atoms": 45, "contact_atoms_over_3.6_angstrom_from_the_semiconductors": 19, "structure_from_the_learned_potential": {"lattice_angstrom": [[-1.538, 7.991, 0.0], [-6.152, -5.327, 0.0], [0.889, -1.158, 34.482]], "species": ["Ti", "Ti", "Ti", "Ga", "Ga", "Ti", "Ti", "Ti", "Ga", "Si", "Ti", "Ti", "Si", "Si", "Si", "Ti", "Ti", "Ti", "C", "C", "C", "C", "C", "C", "C", "Si", "Si", "Si", "Si", "Si", "Si", "Si", "C", "C", "C", "C", "C", "C", "C", "Si", "Si", "Si", "Si", "Si", "Si", "Si", "C", "C", "C", "C", "C", "C", "C", "Si", "Si", "Si", "Si", "Si", "Si", "Si", "C", "C", "C", "C", "C", "C", "C", "Si", "Si", "Si", "Si", "Si", "Si", "Si", "C", "C", "C", "C", "C", "C", "C", "Si", "Si", "Si", "Si", "Si", "Si", "Si", "C", "C", "C", "C", "C", "C", "C", "Si", "Si", "Si", "Si", "Si", "Si", "Si", "C", "C", "C", "C", "C", "C", "C", "Si", "Si", "Si", "Si", "Si", "Si", "Si", "C", "C", "C", "C", "C", "C", "C", "Si", "Si", "Si", "Si", "Si", "Si", "Si", "C", "Ti", "Ti", "Ti", "Ti", "Ga", "Ti", "Ti", "C", "Ti", "Ga", "Ga", "Ti", "Ga", "Ti", "Ti", "Ti", "Ti", "Ga", "Ga", "Ga", "Ti", "Ti", "Ti", "Ti", "Ti", "Ti", "Ti", "Ti", "Ti", "Ga", "Ga", "Ga"], "cartesian_positions_angstrom": [[-3.356, 6.316, -13.499], [-4.994, 1.964, -13.39], [-6.491, -2.498, -13.28], [-2.877, 3.414, -12.27], [-7.378, 2.996, -12.088], [-3.852, -3.205, -12.058], [-2.332, 0.765, -11.91], [-7.202, 0.249, -11.882], [-4.749, -0.613, -11.67], [-3.392, 6.247, -10.964], [-5.161, 2.049, -10.8], [-6.452, -2.808, -10.493], [-2.021, 4.418, -9.753], [-2.823, 2.182, -9.764], [-4.422, 4.313, -9.71], [-3.186, -0.274, -9.392], [-0.205, -0.275, -9.495], [-5.983, -0.023, -9.248], [-6.156, -3.62, -8.024], [-6.189, 1.744, -7.983], [-1.57, -0.859, -7.851], [-1.521, 4.457, -7.846], [-3.04, 1.76, -7.857], [-4.6, -0.879, -7.84], [-4.602, 4.42, -7.826], [-6.16, 3.53, -7.322], [-6.131, -1.874, -7.3], [-4.611, 0.942, -7.213], [-1.596, 6.215, -7.202], [-3.055, 3.543, -7.211], [-1.505, 0.908, -7.213], [-3.075, -1.803, -7.204], [-1.533, 0.894, -5.327], [-3.069, 3.549, -5.339], [-6.15, -1.793, -5.382], [-1.539, 6.221, -5.329], [-3.075, -1.775, -5.329], [-4.619, 0.9, -5.339], [-6.16, 3.545, -5.39], [-6.144, -3.556, -4.721], [-1.529, 4.431, -4.722], [-4.622, -0.892, -4.73], [-6.156, 1.79, -4.717], [-1.542, -0.881, -4.71], [-3.071, 1.78, -4.708], [-4.62, 4.431, -4.724], [-6.152, -3.552, -2.836], [-1.538, 4.44, -2.836], [-4.614, -0.888, -2.836], [-6.152, 1.776, -2.836], [-1.538, -0.888, -2.836], [-3.076, 1.776, -2.836], [-4.614, 4.44, -2.836], [-4.614, -2.664, -2.205], [-6.152, 0.0, -2.205], [-3.076, 0.0, -2.205], [-4.614, 2.664, -2.205], [0.0, 0.0, -2.205], [-1.538, 2.664, -2.205], [-3.076, 5.327, -2.205], [-4.614, -2.664, -0.312], [-6.152, 0.0, -0.312], [-3.076, 0.0, -0.312], [-4.614, 2.664, -0.312], [0.0, 0.0, -0.312], [-1.538, 2.664, -0.312], [-3.076, 5.327, -0.312], [-6.152, -3.552, 0.312], [-1.538, 4.44, 0.312], [-4.614, -0.888, 0.312], [-6.152, 1.776, 0.312], [-1.538, -0.888, 0.312], [-3.076, 1.776, 0.312], [-4.614, 4.44, 0.312], [-6.152, -3.552, 2.199], [-1.538, 4.44, 2.199], [-4.614, -0.888, 2.199], [-6.152, 1.776, 2.199], [-1.538, -0.888, 2.199], [-3.076, 1.776, 2.199], [-4.614, 4.44, 2.199], [-1.538, 0.888, 2.83], [-3.076, 3.552, 2.83], [-6.152, -1.776, 2.83], [-1.538, 6.215, 2.83], [-3.076, -1.776, 2.83], [-4.614, 0.888, 2.83], [-6.152, 3.552, 2.83], [-1.537, 0.89, 4.73], [-3.076, 3.553, 4.73], [-6.151, -1.774, 4.728], [-1.536, 6.221, 4.731], [-3.075, -1.777, 4.734], [-4.616, 0.888, 4.733], [-6.147, 3.551, 4.732], [-6.146, -3.551, 5.339], [-1.538, 4.445, 5.339], [-4.615, -0.889, 5.346], [-6.15, 1.779, 5.356], [-1.538, -0.886, 5.346], [-3.079, 1.776, 5.344], [-4.612, 4.437, 5.352], [-1.54, 4.447, 7.232], [-6.141, -3.549, 7.233], [-3.076, 1.774, 7.24], [-4.61, 4.435, 7.26], [-4.618, -0.889, 7.246], [-1.538, -0.887, 7.245], [-6.15, 1.781, 7.271], [-1.53, 2.668, 7.827], [-4.608, -2.662, 7.871], [-6.157, -0.005, 7.87], [-3.073, 5.33, 7.868], [-0.012, 0.013, 7.869], [-4.599, 2.66, 7.89], [-3.08, -0.004, 7.861], [-1.513, 2.674, 9.698], [-4.597, -2.648, 9.786], [-6.17, -0.009, 9.778], [-0.034, 0.032, 9.778], [-3.082, 5.328, 9.779], [-4.567, 2.646, 9.818], [-3.078, -0.003, 9.761], [-1.557, 4.413, 10.368], [-6.137, -3.494, 10.38], [-6.182, 1.788, 10.32], [-2.955, 1.744, 10.384], [-4.608, -0.875, 10.408], [-1.573, -0.899, 10.403], [-4.605, 4.451, 10.407], [-2.728, 1.743, 12.261], [-4.652, 2.548, 12.192], [-6.257, 0.118, 12.228], [-1.593, 8.076, 12.293], [-3.348, -0.206, 12.613], [-0.97, 3.026, 12.762], [-4.503, -2.77, 12.473], [-3.024, 5.387, 12.44], [-1.528, 6.309, 13.528], [-2.582, 1.884, 14.325], [-4.384, 3.839, 14.384], [-1.054, -0.309, 14.67], [-6.011, 1.761, 14.488], [-5.387, -1.017, 14.452], [-3.089, -1.791, 15.076], [-5.5, -3.578, 15.57], [-1.829, 4.885, 15.082], [-3.994, 0.69, 16.161], [-6.568, 1.714, 17.077], [-1.867, 2.554, 16.91], [-3.575, -1.89, 17.533], [-4.486, 3.488, 16.99], [-6.012, -0.988, 17.128], [-1.482, -0.145, 17.208], [-5.594, -3.67, 18.425], [-2.466, 5.192, 18.314], [-4.059, 0.78, 18.602], [-6.692, 1.673, 19.735], [-1.978, 2.63, 19.611], [-3.521, -1.92, 20.112], [-4.584, 3.456, 19.722], [-6.073, -0.994, 19.842], [-1.517, -0.089, 19.875]]}, "structure_relaxed_in_r2scan": {"lattice_angstrom": [[-1.538, 7.991, 0.0], [-6.152, -5.327, 0.0], [1.003, -1.24, 34.536]], "species": ["Ti", "Ti", "Ti", "Ga", "Ga", "Ti", "Ti", "Ti", "Ga", "Si", "Ti", "Ti", "Si", "Si", "Si", "Ti", "Ti", "Ti", "C", "C", "C", "C", "C", "C", "C", "Si", "Si", "Si", "Si", "Si", "Si", "Si", "C", "C", "C", "C", "C", "C", "C", "Si", "Si", "Si", "Si", "Si", "Si", "Si", "C", "C", "C", "C", "C", "C", "C", "Si", "Si", "Si", "Si", "Si", "Si", "Si", "C", "C", "C", "C", "C", "C", "C", "Si", "Si", "Si", "Si", "Si", "Si", "Si", "C", "C", "C", "C", "C", "C", "C", "Si", "Si", "Si", "Si", "Si", "Si", "Si", "C", "C", "C", "C", "C", "C", "C", "Si", "Si", "Si", "Si", "Si", "Si", "Si", "C", "C", "C", "C", "C", "C", "C", "Si", "Si", "Si", "Si", "Si", "Si", "Si", "C", "C", "C", "C", "C", "C", "C", "Si", "Si", "Si", "Si", "Si", "Si", "Si", "C", "Ti", "Ti", "Ti", "Ti", "Ga", "Ti", "Ti", "C", "Ti", "Ga", "Ga", "Ti", "Ga", "Ti", "Ti", "Ti", "Ti", "Ga", "Ga", "Ga", "Ti", "Ti", "Ti", "Ti", "Ti", "Ti", "Ti", "Ti", "Ti", "Ga", "Ga", "Ga"], "cartesian_positions_angstrom": [[-3.437, 6.351, -13.498], [-5.054, 1.998, -13.411], [-6.528, -2.467, -13.303], [-2.935, 3.443, -12.287], [-7.422, 3.039, -12.069], [-3.93, -3.145, -12.004], [-2.401, 0.799, -11.839], [-7.258, 0.343, -11.897], [-4.79, -0.564, -11.719], [-3.436, 6.207, -10.943], [-5.216, 2.064, -10.746], [-6.497, -2.819, -10.427], [-2.002, 4.448, -9.742], [-2.874, 2.222, -9.758], [-4.422, 4.295, -9.708], [-3.211, -0.236, -9.402], [-0.202, -0.342, -9.501], [-5.92, -0.096, -9.324], [-6.168, -3.601, -8.017], [-6.188, 1.751, -7.995], [-1.564, -0.86, -7.85], [-1.549, 4.467, -7.82], [-3.049, 1.769, -7.849], [-4.607, -0.889, -7.823], [-4.604, 4.434, -7.829], [-6.171, 3.545, -7.335], [-6.145, -1.859, -7.307], [-4.629, 0.936, -7.24], [-1.588, 6.218, -7.209], [-3.068, 3.551, -7.197], [-1.509, 0.912, -7.224], [-3.082, -1.791, -7.212], [-1.536, 0.894, -5.33], [-3.076, 3.55, -5.325], [-6.156, -1.791, -5.378], [-1.536, 6.226, -5.329], [-3.073, -1.775, -5.33], [-4.625, 0.902, -5.347], [-6.161, 3.547, -5.391], [-6.148, -3.554, -4.729], [-1.53, 4.435, -4.728], [-4.624, -0.891, -4.739], [-6.156, 1.792, -4.724], [-1.54, -0.882, -4.716], [-3.076, 1.777, -4.716], [-4.625, 4.436, -4.728], [-6.152, -3.552, -2.836], [-1.538, 4.44, -2.836], [-4.614, -0.888, -2.836], [-6.152, 1.776, -2.836], [-1.538, -0.888, -2.836], [-3.076, 1.776, -2.836], [-4.614, 4.44, -2.836], [-4.614, -2.664, -2.205], [-6.152, 0.0, -2.205], [-3.076, 0.0, -2.205], [-4.614, 2.664, -2.205], [0.0, 0.0, -2.205], [-1.538, 2.664, -2.205], [-3.076, 5.327, -2.205], [-4.614, -2.664, -0.312], [-6.152, 0.0, -0.312], [-3.076, 0.0, -0.312], [-4.614, 2.664, -0.312], [0.0, 0.0, -0.312], [-1.538, 2.664, -0.312], [-3.076, 5.327, -0.312], [-6.152, -3.552, 0.312], [-1.538, 4.44, 0.312], [-4.614, -0.888, 0.312], [-6.152, 1.776, 0.312], [-1.538, -0.888, 0.312], [-3.076, 1.776, 0.312], [-4.614, 4.44, 0.312], [-6.152, -3.552, 2.199], [-1.538, 4.44, 2.199], [-4.614, -0.888, 2.199], [-6.152, 1.776, 2.199], [-1.538, -0.888, 2.199], [-3.076, 1.776, 2.199], [-4.614, 4.44, 2.199], [-1.538, 0.888, 2.83], [-3.076, 3.552, 2.83], [-6.152, -1.776, 2.83], [-1.538, 6.215, 2.83], [-3.076, -1.776, 2.83], [-4.614, 0.888, 2.83], [-6.152, 3.552, 2.83], [-1.539, 0.891, 4.726], [-3.076, 3.556, 4.726], [-6.153, -1.775, 4.723], [-1.534, 6.218, 4.726], [-3.076, -1.776, 4.729], [-4.617, 0.889, 4.728], [-6.15, 3.55, 4.726], [-6.148, -3.552, 5.345], [-1.537, 4.445, 5.348], [-4.617, -0.887, 5.348], [-6.151, 1.779, 5.363], [-1.535, -0.887, 5.346], [-3.08, 1.78, 5.347], [-4.616, 4.437, 5.353], [-1.538, 4.448, 7.236], [-6.142, -3.552, 7.23], [-3.076, 1.775, 7.233], [-4.619, 4.432, 7.251], [-4.617, -0.884, 7.236], [-1.537, -0.893, 7.233], [-6.15, 1.78, 7.274], [-1.53, 2.666, 7.837], [-4.612, -2.653, 7.87], [-6.152, -0.006, 7.891], [-3.083, 5.324, 7.864], [-0.017, 0.009, 7.879], [-4.597, 2.659, 7.904], [-3.074, -0.004, 7.854], [-1.507, 2.672, 9.701], [-4.594, -2.634, 9.764], [-6.158, -0.009, 9.794], [-0.032, 0.03, 9.782], [-3.091, 5.311, 9.761], [-4.563, 2.642, 9.829], [-3.056, -0.006, 9.724], [-1.565, 4.421, 10.376], [-6.117, -3.495, 10.389], [-6.176, 1.798, 10.355], [-2.941, 1.72, 10.401], [-4.563, -0.862, 10.463], [-1.579, -0.917, 10.421], [-4.627, 4.455, 10.43], [-2.676, 1.732, 12.262], [-4.617, 2.53, 12.229], [-6.253, 0.125, 12.221], [-1.625, 8.061, 12.322], [-3.36, -0.208, 12.763], [-1.006, 3.076, 12.662], [-4.523, -2.794, 12.53], [-3.058, 5.457, 12.537], [-1.492, 6.32, 13.592], [-2.438, 1.964, 14.342], [-4.329, 3.78, 14.453], [-1.055, -0.302, 14.709], [-5.992, 1.721, 14.523], [-5.4, -1.048, 14.477], [-3.089, -1.836, 15.088], [-5.451, -3.627, 15.677], [-1.814, 4.936, 15.132], [-3.912, 0.681, 16.129], [-6.515, 1.683, 17.123], [-1.849, 2.511, 16.966], [-3.574, -1.92, 17.541], [-4.441, 3.477, 17.072], [-6.018, -1.01, 17.163], [-1.459, -0.2, 17.264], [-5.52, -3.73, 18.505], [-2.446, 5.185, 18.453], [-4.035, 0.713, 18.633], [-6.646, 1.618, 19.801], [-1.946, 2.595, 19.641], [-3.482, -1.951, 20.096], [-4.548, 3.405, 19.804], [-6.043, -1.047, 19.891], [-1.476, -0.114, 19.946]]}}, {"contact_face": "(0001)", "contact_strains_percent": [2.5, 2.5], "area_angstrom2": 73.7, "formula": "C81Ga20Si81Ti40", "electron_barrier_eV": 0.83, "hole_barrier_eV": 2.31, "interface_energy_J_per_m2": 1.62, "rough_electron_barrier_at_the_opposite_face_eV": 0.76, "k_mesh": [4, 4, 1], "largest_force_eV_per_angstrom": 0.101, "relaxation_settled": true, "thickest_mixed_layer_angstrom": 0.0, "contact_atoms": 60, "contact_atoms_over_3.6_angstrom_from_the_semiconductors": 38, "structure_from_the_learned_potential": {"lattice_angstrom": [[9.227, 0.0, 0.0], [-4.614, 7.991, 0.0], [-0.805, -0.595, 36.451]], "species": ["Ti", "Ti", "Ti", "Ti", "Ti", "Ga", "Ga", "Ga", "Ga", "Ga", "Ti", "Ti", "Ti", "Ti", "Ti", "Ti", "Ti", "Ti", "C", "C", "C", "C", "C", "C", "C", "C", "C", "Si", "Si", "Si", "Si", "Si", "Si", "Si", "Si", "Si", "C", "C", "C", "C", "C", "C", "C", "C", "C", "Si", "Si", "Si", "Si", "Si", "Si", "Si", "Si", "Si", "C", "C", "C", "C", "C", "C", "C", "C", "C", "Si", "Si", "Si", "Si", "Si", "Si", "Si", "Si", "Si", "C", "C", "C", "C", "C", "C", "C", "C", "C", "Si", "Si", "Si", "Si", "Si", "Si", "Si", "Si", "Si", "C", "C", "C", "C", "C", "C", "C", "C", "C", "Si", "Si", "Si", "Si", "Si", "Si", "Si", "Si", "Si", "C", "C", "C", "C", "C", "C", "C", "C", "C", "Si", "Si", "Si", "Si", "Si", "Si", "Si", "Si", "Si", "C", "C", "C", "C", "C", "C", "C", "C", "C", "Si", "Si", "Si", "Si", "Si", "Si", "Si", "Si", "Si", "C", "C", "C", "C", "C", "C", "C", "C", "C", "Si", "Si", "Si", "Si", "Si", "Si", "Si", "Si", "Si", "C", "C", "C", "C", "C", "C", "C", "C", "C", "Si", "Si", "Si", "Si", "Si", "Si", "Si", "Si", "Si", "Ga", "Ga", "Ga", "Ti", "Ti", "Ti", "Ti", "Ti", "Ti", "Ti", "Ga", "Ti", "Ti", "Ti", "Ti", "Ga", "Ga", "Ga", "Ti", "Ti", "Ti", "Ti", "Ga", "Ga", "Ga", "Ga", "Ti", "Ti", "Ti", "Ti", "Ti", "Ti", "Ti", "Ti", "Ga", "Ga", "Ga", "Ga", "Ti", "Ti", "Ti", "Ti"], "cartesian_positions_angstrom": [[2.158, 7.598, -14.753], [4.665, 3.523, -14.724], [-1.988, 7.782, -14.668], [0.046, 5.144, -14.185], [-1.582, 2.6, -14.158], [1.332, 2.631, -14.042], [-0.01, 0.263, -13.896], [-2.65, 5.186, -13.88], [2.773, 5.196, -13.872], [5.008, 1.18, -13.342], [4.636, 6.185, -12.066], [3.119, 3.447, -11.966], [1.594, 0.868, -11.895], [6.119, 3.49, -11.913], [-0.036, 3.556, -11.913], [7.615, 0.877, -11.888], [-1.478, 6.285, -11.868], [1.491, 6.28, -11.879], [3.081, 5.322, -10.439], [-4.609, 7.978, -10.427], [1.552, 2.653, -10.42], [-3.082, 5.329, -10.421], [-1.587, 7.964, -10.394], [4.605, 2.718, -10.4], [7.67, 2.656, -10.4], [-0.001, 5.336, -10.392], [1.58, 7.96, -10.386], [3.122, 1.749, -9.776], [6.094, 1.748, -9.77], [0.003, 1.768, -9.763], [1.549, 4.431, -9.761], [-0.001, 7.158, -9.757], [-1.548, 4.439, -9.74], [4.608, 4.459, -9.73], [3.103, 7.082, -9.729], [-3.103, 7.083, -9.717], [3.078, 1.772, -7.885], [-0.0, 1.772, -7.885], [1.54, 4.437, -7.883], [6.146, 1.773, -7.882], [-0.003, 7.105, -7.874], [-1.541, 4.437, -7.871], [3.086, 7.093, -7.858], [4.612, 4.45, -7.857], [-3.085, 7.096, -7.85], [7.686, 0.886, -7.244], [3.077, 3.546, -7.24], [1.537, 6.214, -7.24], [1.54, 0.888, -7.24], [0.002, 3.548, -7.244], [6.147, 3.547, -7.237], [-1.538, 6.214, -7.233], [4.612, 0.888, -7.234], [4.614, 6.212, -7.208], [1.537, 6.214, -5.354], [4.614, 0.888, -5.35], [3.075, 3.55, -5.353], [4.614, 6.215, -5.334], [7.689, 0.888, -5.356], [6.152, 3.55, -5.352], [-1.536, 6.214, -5.35], [1.538, 0.89, -5.354], [0.001, 3.551, -5.357], [3.074, 7.103, -4.718], [6.152, 1.775, -4.72], [4.613, 4.437, -4.718], [-3.074, 7.104, -4.717], [-0.001, 1.775, -4.722], [-1.538, 4.438, -4.721], [0.0, 7.102, -4.72], [3.075, 1.775, -4.72], [1.538, 4.439, -4.722], [3.076, 7.103, -2.836], [6.152, 1.776, -2.836], [4.614, 4.44, -2.836], [-3.076, 7.103, -2.836], [0.0, 1.776, -2.836], [-1.538, 4.44, -2.836], [0.0, 7.103, -2.836], [3.076, 1.776, -2.836], [1.538, 4.44, -2.836], [0.0, 0.0, -2.205], [7.69, 2.664, -2.205], [6.152, 5.327, -2.205], [-1.538, 7.991, -2.205], [1.538, 2.664, -2.205], [0.0, 5.327, -2.205], [1.538, 7.991, -2.205], [4.614, 2.664, -2.205], [3.076, 5.327, -2.205], [0.0, 0.0, -0.312], [7.69, 2.664, -0.312], [6.152, 5.327, -0.312], [-1.538, 7.991, -0.312], [1.538, 2.664, -0.312], [0.0, 5.327, -0.312], [1.538, 7.991, -0.312], [4.614, 2.664, -0.312], [3.076, 5.327, -0.312], [3.076, 7.103, 0.312], [6.152, 1.776, 0.312], [4.614, 4.44, 0.312], [-3.076, 7.103, 0.312], [0.0, 1.776, 0.312], [-1.538, 4.44, 0.312], [0.0, 7.103, 0.312], [3.076, 1.776, 0.312], [1.538, 4.44, 0.312], [3.076, 7.103, 2.199], [6.152, 1.776, 2.199], [4.614, 4.44, 2.199], [-3.076, 7.103, 2.199], [0.0, 1.776, 2.199], [-1.538, 4.44, 2.199], [0.0, 7.103, 2.199], [3.076, 1.776, 2.199], [1.538, 4.44, 2.199], [1.538, 6.215, 2.83], [4.614, 0.888, 2.83], [3.076, 3.552, 2.83], [4.614, 6.215, 2.83], [7.69, 0.888, 2.83], [6.152, 3.552, 2.83], [-1.538, 6.215, 2.83], [1.538, 0.888, 2.83], [0.0, 3.552, 2.83], [1.539, 6.214, 4.732], [4.614, 0.888, 4.735], [3.074, 3.555, 4.732], [4.61, 6.215, 4.726], [7.69, 0.889, 4.735], [6.153, 3.553, 4.735], [-1.534, 6.216, 4.727], [1.539, 0.894, 4.726], [0.002, 3.554, 4.732], [3.074, 7.101, 5.348], [6.152, 1.777, 5.35], [4.61, 4.441, 5.348], [-3.076, 7.105, 5.325], [0.002, 1.78, 5.348], [-1.534, 4.441, 5.348], [0.003, 7.1, 5.348], [3.074, 1.781, 5.348], [1.538, 4.441, 5.355], [-3.075, 7.104, 7.199], [4.609, 4.44, 7.25], [0.001, 1.783, 7.25], [3.076, 1.784, 7.25], [-1.531, 4.441, 7.251], [3.074, 7.102, 7.251], [0.004, 7.101, 7.251], [6.153, 1.777, 7.257], [1.539, 4.44, 7.271], [-4.598, 7.985, 7.84], [-1.551, 7.986, 7.838], [-3.075, 5.344, 7.84], [4.616, 2.665, 7.87], [1.539, 7.993, 7.872], [7.689, 2.666, 7.872], [1.538, 2.665, 7.882], [3.076, 5.33, 7.882], [0.002, 5.329, 7.884], [-4.593, 7.979, 9.717], [-1.563, 7.979, 9.713], [-3.079, 5.356, 9.716], [4.618, 2.662, 9.796], [6.15, 0.008, 9.798], [7.681, 2.661, 9.798], [1.536, 2.666, 9.811], [3.072, 5.329, 9.811], [0.0, 5.327, 9.812], [3.081, 1.76, 10.356], [4.63, 4.444, 10.358], [3.087, 7.119, 10.362], [-1.56, 4.444, 10.357], [-0.008, 1.758, 10.36], [-0.015, 7.12, 10.357], [6.149, 1.777, 10.422], [1.54, 4.439, 10.465], [-3.077, 7.106, 10.488], [8.79, 0.255, 12.394], [6.145, 4.838, 12.383], [3.497, 0.258, 12.383], [1.54, 2.568, 12.415], [-0.067, 5.37, 12.397], [3.167, 5.383, 12.433], [-1.527, 2.677, 12.429], [1.532, 7.984, 12.432], [4.611, 2.67, 12.432], [-3.08, 7.109, 13.587], [6.164, 1.778, 14.572], [1.543, 4.44, 14.649], [6.159, 4.417, 14.844], [3.879, 0.466, 14.845], [8.45, 0.454, 14.866], [3.92, 5.807, 14.958], [-0.83, 5.819, 14.871], [1.55, 1.702, 14.922], [1.561, 7.07, 15.983], [3.831, 3.13, 15.996], [-3.072, 7.107, 16.172], [-0.731, 3.126, 15.985], [1.56, 4.454, 17.37], [3.866, 0.464, 17.452], [6.169, 4.432, 17.458], [8.458, 0.45, 17.492], [3.863, 5.766, 17.611], [6.166, 1.781, 17.217], [-0.738, 5.772, 17.44], [1.536, 1.802, 17.531], [1.594, 7.07, 18.816], [3.861, 3.119, 18.838], [-3.059, 7.102, 18.914], [-0.77, 3.133, 18.778], [3.889, 5.766, 20.455], [6.146, 1.732, 19.835], [-0.72, 5.858, 20.05], [1.724, 1.688, 20.17], [1.541, 4.383, 20.021], [3.97, 0.435, 20.101], [6.239, 4.383, 20.068], [8.53, 0.534, 20.111]]}, "structure_relaxed_in_r2scan": {"lattice_angstrom": [[9.227, 0.0, 0.0], [-4.614, 7.991, 0.0], [-0.917, -0.651, 36.433]], "species": ["Ti", "Ti", "Ti", "Ti", "Ti", "Ga", "Ga", "Ga", "Ga", "Ga", "Ti", "Ti", "Ti", "Ti", "Ti", "Ti", "Ti", "Ti", "C", "C", "C", "C", "C", "C", "C", "C", "C", "Si", "Si", "Si", "Si", "Si", "Si", "Si", "Si", "Si", "C", "C", "C", "C", "C", "C", "C", "C", "C", "Si", "Si", "Si", "Si", "Si", "Si", "Si", "Si", "Si", "C", "C", "C", "C", "C", "C", "C", "C", "C", "Si", "Si", "Si", "Si", "Si", "Si", "Si", "Si", "Si", "C", "C", "C", "C", "C", "C", "C", "C", "C", "Si", "Si", "Si", "Si", "Si", "Si", "Si", "Si", "Si", "C", "C", "C", "C", "C", "C", "C", "C", "C", "Si", "Si", "Si", "Si", "Si", "Si", "Si", "Si", "Si", "C", "C", "C", "C", "C", "C", "C", "C", "C", "Si", "Si", "Si", "Si", "Si", "Si", "Si", "Si", "Si", "C", "C", "C", "C", "C", "C", "C", "C", "C", "Si", "Si", "Si", "Si", "Si", "Si", "Si", "Si", "Si", "C", "C", "C", "C", "C", "C", "C", "C", "C", "Si", "Si", "Si", "Si", "Si", "Si", "Si", "Si", "Si", "C", "C", "C", "C", "C", "C", "C", "C", "C", "Si", "Si", "Si", "Si", "Si", "Si", "Si", "Si", "Si", "Ga", "Ga", "Ga", "Ti", "Ti", "Ti", "Ti", "Ti", "Ti", "Ti", "Ga", "Ti", "Ti", "Ti", "Ti", "Ga", "Ga", "Ga", "Ti", "Ti", "Ti", "Ti", "Ga", "Ga", "Ga", "Ga", "Ti", "Ti", "Ti", "Ti", "Ti", "Ti", "Ti", "Ti", "Ga", "Ga", "Ga", "Ga", "Ti", "Ti", "Ti", "Ti"], "cartesian_positions_angstrom": [[2.246, 7.563, -14.729], [4.68, 3.601, -14.661], [-1.886, 7.894, -14.682], [0.023, 5.17, -14.145], [-1.544, 2.627, -14.118], [1.379, 2.642, -14.017], [0.044, 0.235, -13.884], [-2.693, 5.29, -13.879], [2.771, 5.178, -13.826], [5.261, 1.276, -13.399], [4.603, 6.171, -11.987], [3.13, 3.487, -11.916], [1.553, 0.851, -11.854], [6.126, 3.534, -11.911], [-0.031, 3.55, -11.874], [7.654, 0.867, -11.877], [-1.53, 6.256, -11.811], [1.512, 6.276, -11.845], [3.074, 5.317, -10.416], [-4.621, 7.975, -10.412], [1.549, 2.65, -10.413], [-3.087, 5.322, -10.406], [-1.575, 7.97, -10.386], [4.604, 2.693, -10.388], [7.67, 2.656, -10.397], [-0.005, 5.339, -10.377], [1.556, 7.966, -10.38], [3.115, 1.748, -9.774], [6.099, 1.75, -9.785], [-0.004, 1.772, -9.77], [1.536, 4.427, -9.768], [-0.006, 7.152, -9.756], [-1.544, 4.43, -9.752], [4.606, 4.44, -9.743], [3.082, 7.086, -9.742], [-3.101, 7.086, -9.733], [3.072, 1.772, -7.881], [-0.003, 1.771, -7.884], [1.536, 4.434, -7.882], [6.145, 1.772, -7.886], [-0.005, 7.103, -7.871], [-1.544, 4.437, -7.873], [3.08, 7.093, -7.862], [4.609, 4.447, -7.86], [-3.088, 7.094, -7.856], [7.682, 0.886, -7.251], [3.073, 3.546, -7.245], [1.532, 6.211, -7.246], [1.537, 0.887, -7.246], [-0.002, 3.548, -7.25], [6.146, 3.544, -7.245], [-1.54, 6.213, -7.241], [4.611, 0.888, -7.241], [4.609, 6.211, -7.22], [1.536, 6.212, -5.352], [4.612, 0.887, -5.349], [3.074, 3.549, -5.351], [4.612, 6.213, -5.337], [7.687, 0.886, -5.355], [6.15, 3.549, -5.351], [-1.54, 6.213, -5.349], [1.536, 0.886, -5.352], [-0.001, 3.549, -5.356], [3.073, 7.102, -4.722], [6.15, 1.774, -4.724], [4.612, 4.436, -4.721], [-3.077, 7.102, -4.721], [-0.002, 1.774, -4.725], [-1.54, 4.437, -4.724], [-0.002, 7.102, -4.723], [3.074, 1.774, -4.723], [1.536, 4.437, -4.724], [3.076, 7.103, -2.836], [6.152, 1.776, -2.836], [4.614, 4.44, -2.836], [-3.076, 7.103, -2.836], [0.0, 1.776, -2.836], [-1.538, 4.44, -2.836], [0.0, 7.103, -2.836], [3.076, 1.776, -2.836], [1.538, 4.44, -2.836], [0.0, 0.0, -2.205], [7.69, 2.664, -2.205], [6.152, 5.327, -2.205], [-1.538, 7.991, -2.205], [1.538, 2.664, -2.205], [0.0, 5.327, -2.205], [1.538, 7.991, -2.205], [4.614, 2.664, -2.205], [3.076, 5.327, -2.205], [0.0, 0.0, -0.312], [7.69, 2.664, -0.312], [6.152, 5.327, -0.312], [-1.538, 7.991, -0.312], [1.538, 2.664, -0.312], [0.0, 5.327, -0.312], [1.538, 7.991, -0.312], [4.614, 2.664, -0.312], [3.076, 5.327, -0.312], [3.076, 7.103, 0.312], [6.152, 1.776, 0.312], [4.614, 4.44, 0.312], [-3.076, 7.103, 0.312], [0.0, 1.776, 0.312], [-1.538, 4.44, 0.312], [0.0, 7.103, 0.312], [3.076, 1.776, 0.312], [1.538, 4.44, 0.312], [3.076, 7.103, 2.199], [6.152, 1.776, 2.199], [4.614, 4.44, 2.199], [-3.076, 7.103, 2.199], [0.0, 1.776, 2.199], [-1.538, 4.44, 2.199], [0.0, 7.103, 2.199], [3.076, 1.776, 2.199], [1.538, 4.44, 2.199], [1.538, 6.215, 2.83], [4.614, 0.888, 2.83], [3.076, 3.552, 2.83], [4.614, 6.215, 2.83], [7.69, 0.888, 2.83], [6.152, 3.552, 2.83], [-1.538, 6.215, 2.83], [1.538, 0.888, 2.83], [0.0, 3.552, 2.83], [1.539, 6.213, 4.727], [4.614, 0.887, 4.729], [3.074, 3.553, 4.727], [4.612, 6.214, 4.722], [7.691, 0.888, 4.729], [6.153, 3.552, 4.729], [-1.534, 6.214, 4.723], [1.539, 0.891, 4.722], [0.003, 3.553, 4.727], [3.074, 7.101, 5.35], [6.152, 1.776, 5.349], [4.611, 4.439, 5.349], [-3.076, 7.104, 5.332], [0.002, 1.779, 5.35], [-1.533, 4.439, 5.35], [0.003, 7.1, 5.35], [3.075, 1.779, 5.349], [1.538, 4.44, 5.358], [-3.075, 7.104, 7.202], [4.61, 4.438, 7.241], [0.001, 1.781, 7.243], [3.076, 1.781, 7.242], [-1.532, 4.438, 7.243], [3.073, 7.101, 7.243], [0.005, 7.1, 7.244], [6.152, 1.776, 7.243], [1.539, 4.439, 7.267], [-4.602, 7.985, 7.849], [-1.548, 7.985, 7.847], [-3.075, 5.341, 7.846], [4.618, 2.662, 7.871], [1.538, 7.996, 7.873], [7.686, 2.662, 7.872], [1.539, 2.66, 7.888], [3.08, 5.33, 7.886], [-0.0, 5.329, 7.89], [-4.596, 7.982, 9.72], [-1.556, 7.982, 9.715], [-3.076, 5.35, 9.714], [4.62, 2.661, 9.775], [6.152, 0.011, 9.78], [7.681, 2.659, 9.778], [1.539, 2.658, 9.803], [3.081, 5.332, 9.8], [-0.0, 5.33, 9.807], [3.091, 1.758, 10.373], [4.634, 4.438, 10.37], [3.084, 7.124, 10.376], [-1.561, 4.437, 10.366], [-0.014, 1.76, 10.374], [-0.01, 7.128, 10.372], [6.148, 1.779, 10.441], [1.547, 4.437, 10.477], [-3.075, 7.105, 10.521], [8.786, 0.257, 12.415], [6.14, 4.855, 12.393], [3.489, 0.253, 12.412], [1.546, 2.571, 12.375], [-0.062, 5.356, 12.35], [3.178, 5.373, 12.394], [-1.563, 2.67, 12.393], [1.525, 8.015, 12.4], [4.628, 2.661, 12.396], [-3.089, 7.114, 13.559], [6.166, 1.777, 14.56], [1.548, 4.441, 14.604], [6.163, 4.4, 14.853], [3.892, 0.49, 14.879], [8.433, 0.461, 14.892], [3.918, 5.806, 14.93], [-0.83, 5.835, 14.85], [1.544, 1.697, 14.898], [1.569, 7.048, 16.057], [3.819, 3.144, 16.079], [-3.077, 7.097, 16.151], [-0.707, 3.137, 16.052], [1.568, 4.456, 17.393], [3.865, 0.468, 17.498], [6.168, 4.422, 17.469], [8.461, 0.448, 17.528], [3.873, 5.77, 17.596], [6.165, 1.781, 17.213], [-0.741, 5.778, 17.437], [1.538, 1.81, 17.513], [1.6, 7.051, 18.823], [3.841, 3.158, 18.848], [-3.051, 7.121, 18.922], [-0.76, 3.127, 18.719], [3.855, 5.75, 20.435], [6.172, 1.753, 19.817], [-0.743, 5.858, 20.064], [1.739, 1.675, 20.162], [1.464, 4.357, 20.053], [4.0, 0.443, 20.166], [6.244, 4.411, 20.078], [8.544, 0.569, 20.164]]}}], "notes_on_the_results": {"notes": ["in 1 of its 3 cells the two crystals have mixed, so the interface isn't abrupt: the barrier there is that of the mixed layer found, and not of the contact's own crystal and face, and the interface energy includes the heat of that reaction, as far as this thin cell and short search let it go", "the search could add or remove atoms at the chemical potentials given, as if from a reservoir, and the interface energy includes what that gained; had the two crystals been their only source, with pure elements left over, the same cells would give 1.70 J/m², or less if those elements reacted in turn"]}, "run_times": ["structure search with the learned potential PET-MAD, 3 runs (144 to 222 atoms): 456 to 1,576 s each on 16 vCPUs (AMD EPYC, Intel Xeon).", "r²SCAN relaxation in our DFT code, 3 runs (144 to 222 atoms): 124 to 240 s each on 16 vCPUs (AMD EPYC).", "r²SCAN single point in our DFT code (144 atoms): 607 s on 16 vCPUs (AMD EPYC).", "r²SCAN single point in our DFT code, 2 runs (163 to 222 atoms): 96 to 191 s each on 16 vCPUs (AMD EPYC)."]}